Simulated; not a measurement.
{"material": "amorphous Al₅₉Si₂₆Zr₁₅ oxide", "family": "amorphous high-κ oxides", "design": {"base": "Al", "second": "Si", "second_percent": 26, "third": "Zr", "third_percent": 15, "fourth": null, "fourth_percent": 0, "nitrogen": 0}, "nominal_atomic_percent": {"Al": 21.81, "O": 63.03, "Si": 9.61, "Zr": 5.55}, "method": "One cell of this glass, which learned potentials quenched from the melt and DFT then relaxed. One cell's values scatter about the glass's. Springs kept the hot anions from pairing. So fast a quench leaves more disorder than a real glass has, and the composition may really crystallise or unmix. VASP then calculated the cells in r²SCAN+rVV10 at one k-point, without spin. A cell counts as relaxed if no force is over 0.15 eV/Å. A learned potential proposes how the ions follow a strain or a field, and directions in which it slides are pinned. That can leave one cell's modulus a fifth too high. The moduli are Voigt's averages, an upper bound. Neighbours are counted within 1.32 times the cation's usual distance to its three nearest anions, and their means are over the cations. The mean bond length averages each kind of bond's median. The formation energy is from the elements' crystals and molecules, whose runs had their own cutoff and k-meshes, with no correction. The electrons' responses are plain r²SCAN's. The spectrum is of independent electrons on a finer mesh, with the empty bands raised by HSE06's shift. Tauc's line is fitted where α is 30,000 to 200,000 per cm, and no gap is given where it ends well below the cells' lowest transitions. The index is at 633 nm, from ε∞ in a finite field, with that spectrum's dispersion.", "check_against_measurements": {"summary": "Against measurements on dense films and bulk glasses of oxides and oxynitrides, this method's mean error, and its root-mean-square error in a change, were: density 1% low and 5% (45 cases); Young's modulus 18% low and 21% (29 cases); index 1% high and 3% (34 cases); dielectric constant κ 3% low and 37% (76 cases); Tauc gap 13% low and 23% (31 cases, and 1 with no value). Over amorphous materials of all sorts, they were 1% high and 2% for 50 bond lengths, and 1% high and 13% for 53 coordination numbers. No formation energy or thermal conductivity was compared.", "properties": {"density": {"bar": "met", "least_change_taken_as_resolved": "12%"}, "Young's modulus": {"bar": "missed, with an error in a change of 21% (23% among films), against a bar of 11% and 64% for predicting no change", "least_change_taken_as_resolved": "26%"}, "refractive index": {"bar": "missed, with an error in a change of 4.1% among films, against a bar of 3.5% and 19% for predicting no change", "least_change_taken_as_resolved": "7%"}, "dielectric constant κ": {"bar": "missed, with an error in a change of 37% (45% among films), against a bar of 15% and 90% for predicting no change", "least_change_taken_as_resolved": "57%"}, "Tauc gap": {"bar": "missed, with an error in a change of 23%, against a bar of 9% and 39% for predicting no change", "least_change_taken_as_resolved": "26%"}, "mean bond length": {"bar": "missed, with an error in a change of 2.7% among films, against a bar of 2% and 22% for predicting no change", "least_change_taken_as_resolved": "4%"}, "mean coordination number": {"bar": "missed, with an error in a change of 13% (15% among films), against a bar of 10% and 69% for predicting no change", "least_change_taken_as_resolved": "17%"}}}, "atoms_in_the_cell": {"Al": 22, "O": 63, "Si": 10, "Zr": 5}, "density_g_per_cm3": 3.313, "youngs_modulus_gpa": 130.174, "mean_coordination": 4.595, "mean_bond_length_angstrom": 1.817, "formation_energy_ev_per_atom": -3.178, "static_dielectric_constant": 7.909, "refractive_index": 1.705, "tauc_gap_ev": 5.392, "bulk_modulus_gpa": 92.698, "shear_modulus_gpa": 51.413, "electronic_dielectric_constant": 2.854, "hse06_gap_between_levels_at_gamma_ev": 4.874, "failures": [], "structure_from_the_learned_potential": {"cubic_cell_side_angstrom": 10.567, "positions_angstrom": {"Al": [[6.265, 6.981, 7.618], [1.361, 3.709, 2.134], [0.392, 7.741, 5.005], [9.504, 0.552, 9.096], [6.544, 6.886, 1.314], [3.556, 3.228, 0.679], [7.129, 1.709, 7.727], [5.781, 1.303, 3.886], [3.327, 7.689, 0.619], [1.294, 6.765, 2.526], [1.016, 1.148, 3.87], [7.722, 2.943, 9.914], [8.499, 6.546, 6.092], [5.799, 8.97, 9.962], [8.973, 6.11, 9.414], [1.709, 9.347, 2.132], [10.153, 1.132, 1.167], [4.128, 5.688, 3.078], [3.649, 3.051, 3.782], [0.972, 7.392, 9.684], [4.382, 0.696, 6.304], [3.738, 5.081, 6.272]], "O": [[3.8, 1.59, 1.216], [5.965, 0.873, 6.858], [9.818, 10.196, 0.073], [9.171, 7.22, 4.33], [8.121, 6.605, 7.948], [2.393, 0.788, 9.828], [9.721, 7.687, 9.941], [2.04, 5.1, 6.624], [5.774, 10.229, 3.485], [10.299, 9.093, 5.927], [4.499, 3.854, 10.012], [9.289, 8.379, 1.824], [8.36, 9.667, 3.998], [7.89, 1.289, 9.317], [8.628, 0.854, 2.03], [9.063, 9.675, 8.166], [4.7, 7.089, 3.951], [0.414, 5.294, 1.989], [3.065, 9.51, 0.87], [6.57, 3.209, 8.615], [7.46, 1.646, 4.314], [8.589, 2.242, 6.955], [1.062, 8.457, 8.202], [1.327, 7.834, 0.902], [5.379, 8.414, 8.335], [0.885, 0.377, 2.214], [0.777, 8.305, 3.318], [1.909, 0.235, 5.034], [1.887, 2.648, 3.53], [1.281, 6.093, 4.279], [4.355, 6.681, 6.79], [3.313, 4.081, 2.247], [6.913, 7.536, 5.983], [0.039, 3.912, 5.272], [3.025, 6.584, 2.016], [0.508, 0.374, 7.937], [7.969, 4.895, 5.79], [5.149, 7.694, 0.542], [10.36, 6.405, 6.268], [3.072, 9.297, 3.304], [10.311, 2.902, 1.806], [7.203, 3.346, 0.957], [1.833, 3.548, 0.353], [9.045, 4.181, 9.869], [7.061, 7.699, 2.844], [10.297, 1.907, 10.026], [2.859, 7.355, 9.461], [3.956, 4.618, 4.569], [0.323, 5.707, 9.309], [4.488, 3.915, 7.3], [9.897, 1.36, 4.316], [8.009, 6.081, 0.6], [5.005, 10.497, 10.075], [7.919, 4.227, 3.127], [5.727, 5.338, 2.095], [5.84, 5.72, 8.778], [4.238, 9.532, 5.688], [7.412, 8.765, 0.029], [2.159, 8.214, 5.746], [5.491, 2.855, 2.983], [4.312, 1.726, 4.836], [1.7, 2.633, 8.076], [3.133, 0.317, 7.468]], "Si": [[1.974, 1.055, 8.296], [6.518, 3.908, 2.323], [8.564, 8.243, 3.242], [5.268, 4.242, 8.658], [3.637, 0.328, 0.229], [8.592, 0.666, 3.61], [2.759, 9.446, 4.842], [8.997, 8.808, 0.289], [0.808, 5.271, 5.628], [10.48, 9.397, 7.456]], "Zr": [[5.8, 8.497, 4.483], [9.132, 4.56, 1.535], [3.338, 8.155, 7.59], [0.615, 3.654, 9.369], [8.741, 3.224, 5.287]]}}, "structure_relaxed_by_dft": {"cubic_cell_side_angstrom": 10.543, "positions_angstrom": {"Al": [[6.239, 6.968, 7.599], [1.361, 3.702, 2.127], [0.39, 7.72, 4.99], [9.478, 0.56, 9.068], [6.521, 6.871, 1.307], [3.547, 3.217, 0.679], [7.117, 1.685, 7.72], [5.762, 1.3, 3.867], [3.32, 7.665, 0.611], [1.294, 6.756, 2.518], [1.015, 1.149, 3.861], [7.72, 2.931, 9.899], [8.475, 6.527, 6.084], [5.79, 8.969, 9.935], [8.944, 6.093, 9.402], [1.705, 9.331, 2.114], [10.13, 1.139, 1.155], [4.111, 5.667, 3.067], [3.634, 3.036, 3.775], [0.965, 7.378, 9.658], [4.369, 0.684, 6.293], [3.74, 5.074, 6.257]], "O": [[3.786, 1.585, 1.245], [5.958, 0.86, 6.833], [9.808, 10.18, 0.066], [9.153, 7.188, 4.318], [8.095, 6.585, 7.931], [2.386, 0.801, 9.816], [9.697, 7.669, 9.918], [2.044, 5.114, 6.635], [5.765, 10.203, 3.466], [10.272, 9.079, 5.897], [4.497, 3.819, 9.986], [9.272, 8.365, 1.823], [8.341, 9.64, 3.999], [7.858, 1.27, 9.313], [8.606, 0.85, 2.02], [9.029, 9.657, 8.142], [4.676, 7.065, 3.948], [0.422, 5.287, 1.985], [3.06, 9.482, 0.851], [6.576, 3.203, 8.59], [7.437, 1.642, 4.308], [8.595, 2.208, 6.959], [1.057, 8.442, 8.176], [1.318, 7.825, 0.895], [5.357, 8.405, 8.315], [0.887, 0.386, 2.202], [0.784, 8.294, 3.312], [1.897, 0.234, 5.03], [1.878, 2.647, 3.524], [1.279, 6.078, 4.274], [4.368, 6.665, 6.771], [3.303, 4.077, 2.241], [6.902, 7.52, 5.967], [0.051, 3.891, 5.278], [3.019, 6.569, 2.004], [0.503, 0.374, 7.922], [7.945, 4.872, 5.791], [5.137, 7.687, 0.535], [10.336, 6.394, 6.263], [3.071, 9.291, 3.282], [10.285, 2.898, 1.804], [7.194, 3.34, 0.961], [1.827, 3.535, 0.349], [9.026, 4.183, 9.851], [7.04, 7.673, 2.834], [10.262, 1.92, 9.995], [2.847, 7.323, 9.436], [3.94, 4.604, 4.561], [0.324, 5.7, 9.281], [4.487, 3.899, 7.277], [9.875, 1.353, 4.305], [7.982, 6.07, 0.599], [5.005, 10.501, 10.051], [7.898, 4.221, 3.133], [5.706, 5.333, 2.087], [5.824, 5.712, 8.772], [4.222, 9.502, 5.674], [7.395, 8.753, 0.03], [2.15, 8.186, 5.727], [5.47, 2.854, 2.984], [4.295, 1.71, 4.823], [1.713, 2.628, 8.039], [3.13, 0.288, 7.464]], "Si": [[1.97, 1.051, 8.278], [6.498, 3.904, 2.32], [8.541, 8.217, 3.236], [5.27, 4.225, 8.638], [3.635, 0.334, 0.237], [8.568, 0.663, 3.602], [2.749, 9.422, 4.822], [8.981, 8.795, 0.289], [0.812, 5.259, 5.628], [10.445, 9.38, 7.427]], "Zr": [[5.783, 8.475, 4.469], [9.115, 4.562, 1.548], [3.322, 8.135, 7.569], [0.625, 3.662, 9.327], [8.721, 3.203, 5.288]]}}, "run_times": ["melt and quench on the learned potential PET-MAD-S 1.6 (with VASP's single points, to correct its pressure), 6 runs (100 to 103 atoms): 5,794 to 6,990 s each on 4 vCPUs (AMD EPYC, Intel Xeon).", "r²SCAN+rVV10 relaxation in VASP, 6 runs (100 to 103 atoms): 256 to 338 s each on 16 vCPUs (AMD EPYC, Intel Xeon).", "r²SCAN response to a field in VASP, 4 runs (100 to 103 atoms): 461 to 1,028 s each on 16 vCPUs (AMD EPYC, Intel Xeon).", "r²SCAN+rVV10 force constants in VASP, 4 runs (100 to 103 atoms): 393 to 672 s each on 16 vCPUs (AMD EPYC).", "r²SCAN+rVV10 elastic constants in VASP, 6 runs (100 to 103 atoms): 637 to 1,025 s each on 16 vCPUs (AMD EPYC, Intel Xeon).", "HSE06 levels in VASP, 4 runs (100 to 103 atoms): 137 to 167 s each on 16 vCPUs (AMD EPYC).", "r²SCAN optical spectrum in VASP, 4 runs (100 to 103 atoms): 343 to 718 s each on 16 vCPUs (AMD EPYC, Intel Xeon)."]}